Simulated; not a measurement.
{"formula": "Sr3Cu2Cd2P4", "space_group": "P-3m1", "property": "orbital make-up of the electronic states", "method": {"name": "r²SCAN, with Löwdin's projections of the states", "program": "our DFT code", "known_error": "In our tests on 61 crystals, our DFT code and VASP agreed within 0.05 eV on a centre and 1 point on a share nine times in ten, but another choice of orbitals often changes a share by 10 to 60% of itself, and typically moves a centre by 0.1 eV, or by 0.3 for an early metal's d and 0.7 for a metal's p."}, "notes": ["Our DFT code projects the states on free atoms' orbitals, made orthogonal by Löwdin's method, and our own script averages over energy, so counts and shares are approximate.", "A shell's centre is the mean energy of the middle 80% of its filled states, over all its element's atoms, and its marks are the means around their 10% and 90% points. Its count includes its share of the bonds, so a formally empty shell has one too.", "In our tests against measurement (in arXiv:1505.05245 and arXiv:2007.11150), r²SCAN put the d states of Zn and Cd 1.6 to 3.2 eV too high.", "Energies are from the valence-band top, and states are counted down to −12 eV, or −17 for Cd 4d and P 3p. A shell may have gaps between its marks, so its centre is a mean and needn't be a level. Weight in a distant band can pull a mark far out, and the centre too.", "The shares of the highest filled and the lowest empty state are means over any states that are degenerate with them. Those within 0.3 eV can differ, since a flatter band nearby can outweigh that state.", "The rest of the states lies in shells that aren't named, such as most elements' outer s, or in no orbital, as between the atoms. Most metals' empty p shells aren't projected on, so their neighbours' counts and shares take in part of that weight.", "The empty d shell of Sr is projected on for the shares, and not for the counts.", "The d shell of Sr is wide enough to take in part of the neighbours' states, so its weight in the filled states can be too high."], "values": {"filled_shells": {"Cu 3d": {"electrons_per_atom": 9.8, "centre_eV": -3.11, "lower_mark_eV": -4.0, "upper_mark_eV": -2.0}, "Cd 4d": {"electrons_per_atom": 10.0, "centre_eV": -9.51, "lower_mark_eV": -10.1, "upper_mark_eV": -8.9}, "P 3p": {"electrons_per_atom": 4.7, "centre_eV": -2.99, "lower_mark_eV": -5.1, "upper_mark_eV": -1.4}}, "shares_within_0.3_eV_of_the_valence_band_top_percent": {"P 3p": 60, "Cu 3d": 26, "Sr 4d": 8, "the rest": 6}, "shares_within_0.3_eV_of_the_conduction_band_bottom_percent": {"Sr 4d": 68, "P 3p": 5, "Cu 3d": 1, "the rest": 25}, "shares_of_the_highest_filled_state_percent": {"P 3p": 65, "Cu 3d": 25, "Sr 4d": 4, "the rest": 5}, "shares_of_the_lowest_empty_state_percent": {"Sr 4d": 67, "P 3p": 4, "the rest": 29}}, "structure": {"cell": {"a": 4.218, "c": 15.802}, "sites": [["Sr", "1a", 0, 0, 0], ["Sr", "2c", 0, 0, 0.2643], ["Cu", "2d", "1/3", "2/3", 0.1329], ["Cd", "2d", "1/3", "2/3", 0.5621], ["P", "2d", "1/3", "2/3", 0.3838], ["P", "2d", "1/3", "2/3", 0.8678]], "relaxed_in": "r²SCAN", "starting_structure": "a calculated one, made by putting other elements into a structure from the Materials Project or the Crystallography Open Database and relaxing it with the learned potential PET-OMat"}, "ground_state": {"method": "r²SCAN", "program": "our DFT code", "energy_above_hull_meV_per_atom": 17, "magnetic_order": "none"}, "notes_on_the_results": {"notes": ["The remaining notes are on the crystal's structure and ground state.", "At its size, the gap in r²SCAN is typically 20 to 40% too narrow, by our tests, and can be under half the real one."]}, "run_times": {"this_property": ["Our DFT code, r²SCAN single point with density of states, 2 runs (11 atoms, 192 k-points, 900-point k-mesh for the density of states): 15 to 19 s each on 16 vCPUs (Intel Xeon).", "Of these, the runs added for the analysis of the shells (methods run: r²SCAN) used 5.1 vCPU-minutes.", "Of these, the runs added for the analysis of the band edges (methods run: r²SCAN) used 4.0 vCPU-minutes.", "A calculation may also rest on runs that weren't added for it."]}}